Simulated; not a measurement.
{"formula": "Ca2PtZn2", "space_group": "C2/c", "property": "optical response and colour of a metal", "method": {"name": "r²SCAN", "program": "dft", "known_error": "In our tests on 21 metals, its reflectance near 633 nm missed the measured one by 4 percentage points in the median, but by 19 to 28 in copper, TiN and AuAl₂, and in an earlier test by 38 in VN."}, "notes": ["The spectrum is that of independent particles, without local fields or spin–orbit coupling. The free electrons' damping isn't calculated, but taken as 0.1 eV. The transitions between bands are smeared by 0.1 eV, and their lifetimes, which would smooth peaks and dips, are left out.", "A reflectance is a flat surface's at normal incidence, and the colour is that of its mirror reflection in daylight. They and ε are means over polarisations. The film is free-standing and has that mean ε, and the sunlight is AM1.5G. The sphere is far smaller than the wavelength, and a value for a range is a mean over photon energy.", "The lowest plasmon is taken as the first energy at which ε₁ rises through zero with an ε₂ under 2, or under 5 if that zero is sharp. The strongest peak of energy loss can lie far higher. Over 8 eV ε₁ often grazes zero, so the plasmon can be many eV wide, and another zero could have counted. Its energy hasn't been tested against measurement."], "values": {"unscreened_plasma_energy_of_free_electrons_eV": 3.27, "least_unscreened_plasma_energy_over_polarisations_eV": 2.94, "polarisation_of_plasmon_and_onset": "in the direction in which the crystal conducts best", "lowest_plasmon_eV": 11.36, "interband_onset_eV": null, "reflectance_percent": {"450 nm": 47, "550 nm": 62, "633 nm": 67, "650 nm": 67}, "permittivity_at_633_nm": {"ε1": -11, "ε2": 11}, "interband_ε2": {"0.5 eV": 77, "0.75 eV": 64, "1 eV": 45, "1.25 eV": 29, "1.5 eV": 21, "2 eV": 10, "3 eV": 6.4, "5 eV": 5.0}, "plasmonic_quality_−ε1/ε2_at_633_nm": 0.97, "colour_CIELAB": {"L*": 83, "a*": 0, "b*": 13, "C*": 13}, "sunlight_absorbed_by_an_opaque_piece_percent": 35, "daylight_through_a_10_nm_film_percent": 42, "width_of_hyperbolic_range_eV": 0.0, "absorption_of_a_small_sphere_in_water_um2_per_um3": {"400 to 700 nm": 31, "700 to 1350 nm": 5.1}, "mean_interband_ε2_from_800_to_2500_nm": 45}, "structure": {"cell": {"a": 9.976, "b": 5.854, "c": 7.643, "beta": 104.48}, "sites": [["Ca", "8f", 0.1531, 0.108, 0.1488], ["Pt", "4e", 0, 0.6706, 0.25], ["Zn", "8f", 0.1186, 0.3846, 0.4933]], "relaxed_in": "r²SCAN", "starting_structure": "a calculated one from the Alexandria database"}, "ground_state": {"method": "r²SCAN", "program": "dft", "energy_above_hull_meV_per_atom": 42, "magnetic_order": "none"}, "notes_on_the_results": {"notes": ["The free electrons' plasma energy is 3.27 eV (3.7 at 4° from c, 3.1 along b and 2.9 nearly perpendicular to the bc plane). The plasmon is given for light polarised in the direction in which the crystal conducts best. With the transitions between bands, the lowest plasmon lies at 11.36 eV, where that polarisation's ε₁ rises through zero and ε₂, with the free electrons' part, is 1.0.", "For light polarised in the direction in which the crystal conducts best, the ε₂ of the transitions between bands is already over 1 at 0.3 eV, the lowest energy that is looked at, so no onset is given. A clear window, in which it stays under 1 just above the plasmon, is looked for only where the plasmon lies under 5 eV.", "At 633 nm, by axis, ε is −18 + 12i at 24° from c, −9.9 + 10i at 39° from a and −5.4 + 12i along b. Depending on the polarisation, the reflectance runs from 56 to 78%, a contrast of 22 points.", "The absorption of a small sphere of it in water has no strong, clear peak between 0.5 and 5 eV, but rises to 79 μm² per μm³ by 5 eV. The sphere's plasmon needs ε₁ near −3.5 and a small ε₂.", "From 3.42 eV to 5.07 eV, ε₁ is negative for one polarisation and positive for another, and that is the widest of several such stretches. But to count as hyperbolic it has to be larger in size than ε₂ in both, and no such range is 0.05 eV wide. Within that stretch it comes nearest at 4.88 eV, where ε is −1.2 + 4.0i at 21° from c and 0.60 + 5.1i at 35° from a.", "The remaining notes are on the crystal's structure and ground state.", "Another structure of this formula, one from Alexandria in space group C2/m, lies 17 meV per atom below the crystal."]}, "run_times": {"this_property": ["r²SCAN single point with independent-particle optics (10 atoms, 288 k-points, 144-point k-mesh for the optics, 155 bands, k·p interpolation between the k-points): 42 s on 16 vCPUs (AMD EPYC)."]}}